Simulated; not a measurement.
{"formula": "Sc3MnFe8", "space_group": "R3m", "property": "Bader charges", "method": {"name": "r²SCAN, with Bader's analysis of the density", "program": "our DFT code", "known_error": "In our tests on over 100 crystals, our DFT code's and VASP's mean charges of an element differed by 0.01 e in the median, and by about 0.3 e at most, in perchlorates, where our DFT code's match a calculation with all the electrons."}, "notes": ["Sites are numbered by element in the order of the structure's list, and are given only where an element's atoms differ by 0.05 e or more.", "A Bader charge is not an oxidation state: in a salt it's usually smaller, and in an alloy it also counts how the atoms share the space.", "Our own script averages the atoms' charges, and gives any maximum of the density on a bond between two like atoms of a non-metal or metalloid to those atoms.", "Electrons between the atoms, as in an electride, count as an atom's unless the density has a maximum there.", "The remaining notes are on the crystal's structure and ground state.", "r²SCAN puts the magnetic metals Cr, Fe and Co too low in energy beside many of their compounds, so one that has been made can seem unstable, most of all where that element is among its competing phases.", "r²SCAN can give a metal moments that are too large, or that the real one lacks, and can choose the wrong order."], "structure": {"cell": {"a": 4.944, "c": 24.25}, "sites": [["Sc", "3a", 0, 0, 0], ["Sc", "3a", 0, 0, 0.1272], ["Sc", "3a", 0, 0, 0.5056], ["Mn", "3a", 0, 0, 0.6284], ["Fe", "3a", 0, 0, 0.3149], ["Fe", "3a", 0, 0, 0.8151], ["Fe", "9b", 0.1675, 0.8325, 0.3974], ["Fe", "9b", 0.1663, 0.8337, 0.8992]], "relaxed_in": "r²SCAN", "starting_structure": "a calculated one from the Alexandria database"}, "values": {"mean_charges_e": {"Sc": 1.45, "Mn": 0.28, "Fe": -0.58}, "charges_of_unlike_sites_e": {"Sc1": 1.49, "Sc2": 1.42, "Sc3": 1.45, "Fe1": -0.46, "Fe2": -0.69, "Fe3": -0.61, "Fe4": -0.55}, "mean_basin_volumes_Å3": {"Sc": 10.9, "Mn": 14.6, "Fe": 15.5}}, "ground_state": {"method": "r²SCAN", "program": "our DFT code", "energy_above_hull_meV_per_atom": 37, "magnetic_order": "ferrimagnetic"}, "run_times": {"this_property": ["Our DFT code, r²SCAN single point with Bader charges (12 atoms, 500 k-points, spin-polarised): 35 s on 16 vCPUs (AMD EPYC)."]}}